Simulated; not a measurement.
{"formula": "V3Cr2Ru3", "space_group": "Immm", "property": "altermagnetism and spin splitting", "method": {"name": "r²SCAN", "program": "dft", "known_error": "Its classing of a given order agreed with a second analysis for all 137 antiferromagnets in our tests, so it is as sure as the calculated order and structure."}, "notes": ["The remaining notes are on the crystal's structure and ground state.", "r²SCAN puts the magnetic metals Cr, Fe and Co too low in energy beside many of their compounds, so one that has been made can seem unstable, most of all where that element is among its competing phases.", "A non-collinear magnetic order, of which none was calculated, may be lower.", "r²SCAN can give a metal moments that are too large, or that the real one lacks, and can choose the wrong order."], "structure": {"cell": {"a": 2.971, "b": 4.214, "c": 16.983}, "sites": [["V", "2a", 0, 0, 0], ["V", "4j", 0.5, 0, 0.372], ["Cr", "4i", 0, 0, 0.2531], ["Ru", "2c", 0.5, 0.5, 0], ["Ru", "4j", 0.5, 0, 0.1212]], "relaxed_in": "r²SCAN", "starting_structure": "a calculated one from the Alexandria database"}, "values": {"is_altermagnet": false, "largest_spin_moment_within_a_sphere_μB": 2.29}, "ground_state": {"method": "r²SCAN", "program": "dft", "energy_above_hull_meV_per_atom": 53, "magnetic_order": "antiferromagnetic"}, "notes_on_the_results": {"notes": ["In the calculated order, spins are opposed in all of the Cr–V2 pairs at 2.51 Å and in all of the Cr–Cr pairs at 2.58 Å. An element's sites are numbered as they come in the structure. The real crystal's pattern can be another.", "It isn't an altermagnet, since a translation takes one spin's atoms to the other's, which makes the two spins' bands the same at every k-point. None of the orders that were searched is one."]}}